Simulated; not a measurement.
{"material": "amorphous Si₈₂Mg₁₈ oxide", "nominal_atomic_percent": {"Mg": 6.38, "O": 64.54, "Si": 29.08}, "how_its_cells_were_made": "The learned potential PET-MAD-S 1.6 cooled 6 melts of about 100 atoms (starting temperature 4000 to 4400 K) at 88 to 96 K/ps, with its pressure corrected to DFT's, to 45% of their starting temperature, and then to 300 K in a few ps. VASP, in r²SCAN+rVV10 without spin, then relaxed each glass's atoms and volume at 0 K. Springs kept the hot anions from pairing. So fast a quench leaves more disorder than a real glass has, and the composition may really crystallise or unmix.", "cell": "Number 3 of 6. One cell's values scatter about the glass's.", "atoms_in_the_cell": {"Mg": 6, "O": 64, "Si": 29}, "structure": {"method": "A learned potential's quench, last relaxed in r²SCAN+rVV10 by our DFT code.", "cubic_cell_side_angstrom": 11.325, "positions_angstrom": {"Mg": [[4.72, 5.12, 3.11], [2.46, 10.44, 6.13], [8.47, 6.85, 8.53], [1.82, 1.19, 4.85], [3.36, 2.34, 1.84], [5.03, 2.75, 10.15]], "O": [[0.28, 4.48, 3.37], [9.28, 3.16, 6.22], [10.03, 9.15, 4.82], [11.06, 8.44, 0.56], [7.05, 8.08, 2.43], [5.38, 4.99, 10.54], [9.44, 5.38, 7.46], [5.3, 9.47, 3.89], [1.94, 7.74, 8.12], [8.6, 3.9, 0.12], [6.48, 7.25, 0.03], [9.19, 7.56, 6.64], [4.94, 3.1, 2.91], [6.84, 2.36, 10.25], [2.17, 4.08, 6.52], [2.89, 6.57, 6.01], [0.57, 8.71, 3.11], [8.94, 3.32, 8.93], [2.47, 4.1, 1.62], [6.81, 5.97, 8.47], [4.11, 11.07, 2.13], [8.32, 9.86, 6.76], [4.88, 3.94, 8.41], [1.67, 6.91, 1.66], [9.58, 7.77, 9.72], [4.58, 1.81, 6.75], [4.21, 6.46, 8.62], [8.49, 9.03, 0.42], [8.01, 0.96, 6.01], [3.78, 10.48, 10.92], [9.01, 4.46, 2.64], [3.64, 1.81, 11.31], [4.5, 1.03, 9.15], [2.84, 4.9, 4.05], [2.0, 0.27, 9.56], [9.38, 1.48, 10.72], [3.5, 0.02, 4.67], [5.98, 9.76, 0.75], [7.41, 8.29, 4.89], [0.3, 6.45, 6.42], [8.64, 0.3, 8.58], [4.63, 4.4, 5.86], [10.25, 10.32, 10.27], [6.63, 5.02, 1.57], [0.76, 10.93, 4.62], [6.8, 3.2, 6.91], [11.3, 3.74, 7.74], [5.94, 0.74, 3.63], [1.62, 0.81, 6.85], [5.37, 6.74, 3.95], [3.83, 10.48, 7.39], [7.31, 2.5, 1.97], [3.65, 8.59, 1.34], [1.99, 2.62, 8.74], [2.73, 7.12, 10.63], [6.28, 11.27, 7.63], [1.3, 8.75, 5.72], [1.88, 5.26, 8.92], [2.0, 2.44, 3.46], [11.07, 1.04, 8.73], [7.19, 2.91, 4.43], [9.75, 5.75, 4.75], [4.32, 6.15, 1.27], [10.47, 6.63, 2.36]], "Si": [[5.2, 3.29, 6.92], [4.74, 0.4, 7.64], [2.68, 6.66, 9.1], [3.41, 0.57, 10.29], [3.14, 5.02, 5.64], [0.27, 9.45, 4.51], [8.7, 8.79, 5.67], [0.26, 7.7, 1.89], [7.05, 8.56, 0.91], [9.85, 8.84, 10.85], [4.7, 10.97, 3.69], [4.4, 9.97, 0.97], [9.87, 0.41, 9.61], [6.28, 2.27, 3.23], [3.05, 7.17, 0.89], [1.52, 3.97, 8.01], [1.8, 3.99, 3.05], [5.77, 5.9, 0.51], [1.32, 1.15, 8.38], [1.61, 7.39, 6.57], [5.43, 5.44, 8.93], [10.23, 5.31, 3.25], [6.19, 8.08, 3.82], [7.81, 11.29, 7.26], [10.05, 6.26, 6.22], [7.83, 2.55, 5.85], [7.92, 3.95, 1.57], [9.72, 3.78, 7.65], [8.36, 2.71, 10.34]]}}, "density": {"method": "The volume that VASP's r²SCAN+rVV10 gave after the learned potential's quench.", "known_error": "It was 4% from the measured density (root mean square) in 45 oxide glasses and dense films.", "g_per_cm3": 2.27}, "thermal_conductivity": {"method": "Calculated by the harmonic theory of Allen and Feldman, in r²SCAN+rVV10 without spin, by our plane-wave PAW DFT code. That relaxed the cell's atoms again at its volume, to 0.003 eV/Å, and found its force constants by perturbation theory, at 500 eV and Γ. They were interpolated to 4×4×4 wavevectors, with the long-ranged forces of the Born charges. A mode's diffusivity sums its couplings to the others by the heat flux, and we gave that sum's delta function a Gaussian's standard deviation of 1.5 meV, which is four spacings of the lower half of the modes. The modes have Bose–Einstein statistics, and the structure is frozen at every temperature. Anharmonicity, the long free paths of sound waves, any electrons' heat and a film's interfaces are left out.", "known_error": "It usually reads low, and it failed its check on films. For about 55 bulk oxide glasses at room temperature, it gave a median 0.8 of the measured value, and 0.65 to 1.1 for eight in ten. About a quarter of those were measured as diffusivities, which we multiplied by our own heat capacities. For 19 oxide and nitride films the median was 0.8 too, but that range was 0.5 to 1.6, and it predicted the changes between one laboratory's films no better than assuming none. In–Zn and In–Ga–Zn oxides read 0.45 to 0.75, and no oxide of Hf or Zr could be checked. Other temperatures are nearly unchecked, and the cold values can be much lower still, as Si₃N₄'s was at 100 K.", "cautions": ["Some of these results are doubtful; see the notes after them."], "at_300_k_w_per_m_k": 0.998, "along_x_y_and_z_at_300_k_w_per_m_k": [1.11, 0.951, 0.933], "by_temperature_w_per_m_k": {"100 K": 0.501, "150 K": 0.699, "200 K": 0.834, "250 K": 0.929, "300 K": 0.998, "400 K": 1.09, "500 K": 1.15, "600 K": 1.19}, "notes_on_the_results": {"cautions": ["In this cell, some interpolated modes away from Γ are imaginary, and are left out."]}}, "dielectric_response": {"method": "Perturbation theory in r²SCAN+rVV10 by our DFT code, on a shifted 2×2×2 mesh, with the ions' part from the harmonic modes at Γ. One soft mode can dominate that part in a cell.", "known_error": "These weren't themselves checked against measurements. In 356 oxide cells both constants were a median 2% above those of a method in VASP, whose static constant erred by about 25% against measured oxides. That one was 1.6 to 1.8 times too high for five of nine films with much La or Zr, and only 0.4 to 0.6 of the four highest measured constants, those of Nb₂O₅, SrTa₂O₆, LaLuO₃ and a bismuth borate.", "electronic_dielectric_constant": 2.2, "static_dielectric_constant": 4.38, "mean_born_charges_e": {"Mg": 1.98, "O": -1.64, "Si": 3.21}}, "run_times": ["r²SCAN+rVV10 relaxation, perturbation theory with a field and Allen–Feldman sums in our DFT code (99 atoms): 401 s on 16 vCPUs (AMD EPYC)."]}